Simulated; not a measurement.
{"formula": "NdMg5Ni", "space_group": "Cmcm", "property": "orbital make-up of the electronic states", "method": {"name": "r²SCAN, with Löwdin's projections of the states", "program": "our DFT code", "known_error": "In our tests on 61 crystals, our DFT code and VASP agreed within 0.05 eV on a centre and 1 point on a share nine times in ten, but another choice of orbitals often changes a share by 10 to 60% of itself, and typically moves a centre by 0.1 eV, or by 0.3 for an early metal's d and 0.7 for a metal's p."}, "notes": ["Our DFT code projects the states on free atoms' orbitals, made orthogonal by Löwdin's method, and our own script averages over energy, so counts and shares are approximate.", "A shell's centre is the mean energy of the middle 80% of its filled states, over all its element's atoms, and its marks are the means around their 10% and 90% points. Its count includes its share of the bonds, so a formally empty shell has one too.", "Energies are from the Fermi level, and states are counted down to −12 eV, or −17 for Nd 5d. A shell may have gaps between its marks, so its centre is a mean and needn't be a level. Weight in a distant band can pull a mark far out, and the centre too.", "Densities of states are of both spins, and are converged to about 5%, except beside narrow peaks and in dips. Those at the Fermi level are averaged over about 0.1 eV, so beside a steep edge they take in its tail.", "The d shell of Nd is wide enough to take in part of the neighbours' states, so its weight in the filled states and at the Fermi level can be too high.", "The remaining notes are on the crystal's structure and ground state.", "Nd is calculated as trivalent, with its 4f electrons held in the core, so their moment and levels are left out. Its PAW file is pslibrary's, regenerated with an added f projector that was set by agreement with VASP."], "caution": "Some of these results are doubtful; see the notes after them.", "values": {"filled_shells": {"Nd 5d": {"electrons_per_atom": 3.1, "centre_eV": -1.67, "lower_mark_eV": -3.6, "upper_mark_eV": -0.3}, "Ni 3d": {"electrons_per_atom": 9.0, "centre_eV": -1.57, "lower_mark_eV": -2.2, "upper_mark_eV": -0.9}}, "states_at_the_fermi_level_per_eV_per_atom": 0.4, "mean_states_per_eV_per_atom_in_ranges_from_the_fermi_level": {"−1.5 to 0 eV": 0.74, "−0.3 to 0 eV": 0.47, "0 to 0.3 eV": 0.39, "0 to 1.5 eV": 0.52}, "shares_at_the_fermi_level_percent": {"Nd 5d": 33, "Ni 3d": 12, "the rest": 55}, "states_at_the_fermi_level_per_eV_per_atom_of_its_element": {"Nd 5d": 0.91, "Ni 3d": 0.34}}, "structure": {"cell": {"a": 4.529, "b": 9.937, "c": 13.605}, "sites": [["Nd", "4c", 0, 0.1106, 0.25], ["Mg", "4a", 0, 0, 0], ["Mg", "8f", 0, 0.2905, 0.5762], ["Mg", "8f", 0, 0.4043, 0.1407], ["Ni", "4c", 0, 0.83, 0.25]], "relaxed_in": "r²SCAN", "starting_structure": "a measured one from the Crystallography Open Database"}, "ground_state": {"method": "r²SCAN", "program": "our DFT code", "energy_above_hull_meV_per_atom": 7, "magnetic_order_without_4f_moments": "none"}, "notes_on_the_results": {"notes": ["Within 1.5 eV of the Fermi level the density of states, per eV and atom and averaged over about 0.1 eV, is highest (1.75) at the lower end of that range. Within 1.5 eV of the Fermi level it is lowest (0.38) at +0.15 eV.", "The rest of the states lies in shells that aren't named, such as most elements' outer s, or in no orbital, as between the atoms. At the Fermi level it is so large that the named shells are a poor description. Most metals' empty p shells aren't projected on, so their neighbours' counts and shares take in part of that weight."]}, "run_times": {"this_property": ["Our DFT code, r²SCAN single point with density of states (14 atoms, 243 k-points, 1,280-point k-mesh for the density of states): 37 s on 16 vCPUs (AMD EPYC)."]}}